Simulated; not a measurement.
{"formula": "CdZnGe2P4", "space_group": "I-4", "property": "orbital make-up of the electronic states", "method": {"name": "r²SCAN, with Löwdin's projections of the states", "program": "our DFT code", "known_error": "In our tests on 61 crystals, our DFT code and VASP agreed within 0.05 eV on a centre and 1 point on a share nine times in ten, but another choice of orbitals often changes a share by 10 to 60% of itself, and typically moves a centre by 0.1 eV, or by 0.3 for an early metal's d and 0.7 for a metal's p."}, "notes": ["Our DFT code projects the states on free atoms' orbitals, made orthogonal by Löwdin's method, and our own script averages over energy, so counts and shares are approximate.", "A shell's centre is the mean energy of the middle 80% of its filled states, over all its element's atoms, and its marks are the means around their 10% and 90% points. Its count includes its share of the bonds, so a formally empty shell has one too.", "In our tests against measurement (in arXiv:1505.05245 and arXiv:2007.11150), r²SCAN put the d states of Zn and Cd 1.6 to 3.2 eV too high.", "Energies are from the valence-band top, and states are counted down to −17 eV. A shell may have gaps between its marks, so its centre is a mean and needn't be a level. Weight in a distant band can pull a mark far out, and the centre too.", "The shares of the highest filled and the lowest empty state are means over any states that are degenerate with them. Those within 0.3 eV can differ, since a flatter band nearby can outweigh that state.", "The rest of the states lies in shells that aren't named, such as most elements' outer s, or in no orbital, as between the atoms. Most metals' empty p shells aren't projected on, so their neighbours' counts and shares take in part of that weight.", "The remaining notes are on the crystal's structure and ground state.", "The gap in r²SCAN is typically 20 to 30% too narrow, by our tests."], "values": {"filled_shells": {"Cd 4d": {"electrons_per_atom": 10.0, "centre_eV": -8.39, "lower_mark_eV": -8.9, "upper_mark_eV": -7.8}, "Zn 3d": {"electrons_per_atom": 10.0, "centre_eV": -6.87, "lower_mark_eV": -7.3, "upper_mark_eV": -6.4}, "Ge 4s": {"electrons_per_atom": 1.3, "centre_eV": -9.94, "lower_mark_eV": -13.0, "upper_mark_eV": -5.6}, "Ge 4p": {"electrons_per_atom": 2.4, "centre_eV": null, "lower_mark_eV": null, "upper_mark_eV": -2.1}, "P 3p": {"electrons_per_atom": 4.0, "centre_eV": -2.97, "lower_mark_eV": -7.0, "upper_mark_eV": -0.8}}, "shares_within_0.3_eV_of_the_valence_band_top_percent": {"P 3p": 86, "Ge 4p": 4, "Cd 4d": 2, "Zn 3d": 2, "the rest": 6}, "shares_within_0.3_eV_of_the_conduction_band_bottom_percent": {"P 3p": 35, "Ge 4s": 23, "Ge 4p": 12, "the rest": 29}, "shares_of_the_highest_filled_state_percent": {"P 3p": 87, "Ge 4p": 4, "Zn 3d": 2, "Cd 4d": 2, "the rest": 5}, "shares_of_the_lowest_empty_state_percent": {"P 3p": 31, "Ge 4s": 25, "Ge 4p": 12, "the rest": 32}}, "structure": {"cell": {"a": 5.594, "c": 10.818}, "sites": [["Cd", "2a", 0, 0, 0], ["Zn", "2c", 0, 0.5, 0.25], ["Ge", "2b", 0, 0, 0.5], ["Ge", "2d", 0, 0.5, 0.75], ["P", "8g", 0.2311, 0.2379, 0.6302]], "relaxed_in": "r²SCAN", "starting_structure": "a calculated one from the Open Quantum Materials Database"}, "ground_state": {"method": "r²SCAN", "program": "our DFT code", "energy_above_hull_meV_per_atom": 12, "magnetic_order": "none"}, "notes_on_the_results": {"notes": ["Part of Ge 4p lies far down, among the s bands, which pull its lower mark down to −11.1 eV, and can pull its centre too, which comes out at −5.29 eV, so neither is given as a value."]}, "run_times": {"this_property": ["Our DFT code, r²SCAN single point with density of states (8 atoms, 5×5×5 k-mesh, 11×11×11 k-mesh for the density of states): 19 s on 16 vCPUs (Intel Xeon)."]}}